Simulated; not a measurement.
{"formula": "LiMnF5", "space_group": "Pmmn", "property": "refractive index and optical absorption", "method": {"name": "r²SCAN+U by independent particles, moved to HSE06's gap, without excitons, local fields, phonons or spin–orbit coupling", "program": "dft", "known_error": "We have no test on magnets, and in our tests on 54 other crystals with direct gaps over 1.2 eV, it missed the refractive index measured below the gap by 3% on average."}, "notes": ["In a magnet one shift for all transitions is crude, and those within an ion's own shell, which colour many such crystals, are missing.", "The onsets share the error of HSE06's gap. In our tests on 44 magnetic insulators of 3d metals, HSE06 missed the measured gap, mostly an edge of absorption, by 0.7 eV on average, and was usually too wide.", "The remaining notes are on the crystal's structure and ground state.", "In our tests on five chlorides and bromides, the gap in r²SCAN with a U was up to 1.5 eV too narrow. We have tested no fluoride, whose gap may be several eV too narrow.", "r²SCAN+U can choose the wrong magnetic order, or give one to a crystal that really has none."], "structure": {"origin_choice": 2, "cell": {"a": 6.554, "b": 7.02, "c": 3.719}, "sites": [["Li", "2a", 0.25, 0.25, 0.0596], ["Mn", "2b", 0.25, 0.75, 0.2494], ["F", "2b", 0.25, 0.75, 0.7513], ["F", "4e", 0.25, 0.0037, 0.2523], ["F", "4f", 0.0225, 0.25, 0.7482]], "relaxed_in": "r²SCAN+U (U = 1.7 eV on Mn)", "starting_structure": "a calculated one from the Materials Project"}, "values": {"refractive_index_at_long_wavelengths": 1.59, "electronic_permittivity": 2.54, "refractive_index_at_589_nm": 1.62, "refractive_index_at_589_nm_by_polarisation": {"along a": 1.66, "along b": 1.66, "along c": 1.56}, "birefringence_at_long_wavelengths": 0.096, "birefringence_at_589_nm": 0.101, "abbe_number": 28, "onset_of_direct_absorption_at_1_per_μm_eV": 4.48, "onset_above_band_gap_eV": 0.72, "onset_of_direct_absorption_at_10_per_μm_eV": 4.99, "direct_absorption_at_589_nm_per_μm": 0, "efficiency_of_an_ideal_solar_cell_0.5_μm_thick_by_direct_absorption_percent": 0.0}, "ground_state": {"method": "r²SCAN+U", "program": "dft", "energy_above_hull_meV_per_atom": 36, "magnetic_order": "antiferromagnetic"}, "notes_on_the_results": {"notes": ["Every transition is moved up by 1.55 eV, which makes the least direct gap 3.76 eV, as in HSE06. That is also its band gap.", "The transition across r²SCAN+U's least direct gap is forbidden or nearly so: its Kane energy 2|p|²/m is under 0.01 eV. No transition at that point up to 3.0 eV higher has a mean Kane energy of 1 eV.", "Direct absorption that is under 1 per μm, but can still matter in a thick piece, begins at the least direct gap of 3.76 eV.", "The polarisations' onsets lie close together: their spread, from where one reaches 1 per μm to where all do, is 0.06 eV.", "Up to 11 eV, the mean ε₂, smoothed by 0.1 eV, has 6 peaks, of which the lowest in energy and the most prominent are 0.92 at 5.1 eV, 4.5 at 6.7 eV, 3.5 at 7.9 eV and 2.6 at 9.8 eV.", "The remaining notes are on the crystal's structure and ground state.", "Another structure of this formula, one from the Materials Project in space group P-1, lies 14 meV per atom below the crystal."]}, "run_times": {"this_property": ["HSE06 single point with band energies (28 atoms, 3×3×3 k-mesh, bands at 7 k-points, spin-polarised): 66 s on 16 vCPUs (Intel Xeon).", "r²SCAN+U single point with independent-particle optics (28 atoms, 120 k-points, 60-point k-mesh for the optics, 203 bands, k·p interpolation between the k-points, spin-polarised): 87 s on 16 vCPUs (Intel Xeon).", "r²SCAN+U single point with independent-particle optics (28 atoms, 120 k-points, 1 k-point for the optics, 59 empty bands, spin-polarised): 21 s on 16 vCPUs (AMD EPYC).", "Together these used 46 vCPU-minutes."]}}